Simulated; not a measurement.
{"formula": "FeTa2S6", "space_group": "Cm", "property": "large polarons", "method": {"name": "r²SCAN+rVV10, by Fröhlich's model and Feynman's solution of it, from the band masses, the Born charges and the vibrations at Γ, with the response to a field in r²SCAN", "program": "dft", "known_error": "In our tests on six simple semiconductors and halides, the electrons' coupling lay within 20% of the value that follows from measurements in five (listed by Devreese, arXiv:cond-mat/0004497) and was half of it in CuCl (whose measured phonon we took from memory), and holes, edges of d or f bands and compounds of Pb, Bi or Po weren't tested."}, "notes": ["Spin–orbit coupling is left out. Where an edge is made of the levels of Ta, other than s levels, it can change that carrier's mass severalfold, and the other values change with the mass.", "Masses are in electron masses, at the polar phonons' energy from each band edge, and α is the Fröhlich coupling. The model leaves out short-range forces, which can trap a carrier whatever its α.", "Here k is in the reciprocal vectors of the cell that is given.", "The remaining notes are on the crystal's structure and ground state.", "The gap in r²SCAN+rVV10 is typically 20 to 30% too narrow, by our tests."], "caution": "Some of these results are doubtful; see the notes after them.", "values": {"electron_frohlich_coupling": null, "electron_polaron_binding_meV": null, "electron_polaron_mass_m_e": null, "hole_frohlich_coupling": null, "hole_polaron_binding_meV": null, "hole_polaron_mass_m_e": null, "mean_longitudinal_polar_phonon_meV": 28}, "structure": {"cell": {"a": 5.59, "b": 9.678, "c": 6.384, "beta": 106.78}, "sites": [["Fe", "2a", 0, 0, 0], ["Ta", "4b", -0.0003, 0.3333, 0.0004], ["S", "2a", 0.6031, 0, 0.7535], ["S", "2a", 0.7646, 0, 0.2456], ["S", "4b", 0.0765, 0.1582, 0.754], ["S", "4b", 0.2392, 0.1582, 0.2468]], "relaxed_in": "r²SCAN+rVV10", "starting_structure": "a calculated one, made by putting other elements into a structure from the Materials Project or the Crystallography Open Database and relaxing it with the learned potential PET-OMat"}, "ground_state": {"method": "r²SCAN+rVV10", "program": "dft", "energy_above_hull_meV_per_atom": 42, "magnetic_order": "none"}, "notes_on_the_results": {"notes": ["ε∞ is 11.74 and ε₀ is 14.3, and 1/ε∞ − 1/ε₀, as a mean over directions, is 0.0143. The longitudinal polar modes that screen most lie between 24 and 43 meV.", "Electrons, at a point near k = (0.56, 0, −0.21): the conductivity mass is 1.1, and α uses ⟨√m⟩² = 1.1. Summed over the polar modes, α is 0.33, and with a mean phonon of 28 meV the length √(ħ/2mω) is 10.8 Å. The polaron is bound by 9.6 meV, and its mass is 1.1. With the band's anisotropy, the coupling is taken to add to the polaron's mass as α = 0.37 would in a round band. By direction and band, the masses run from about 0.63 to 1.9 or more, so one mass stands for them only roughly. None of these numbers for the electrons counts as a value, since in r²SCAN+rVV10 another valley at a point near k = (0.29, 0.83, −0.14), or a flat stretch of the band, lies within 0.05 eV of their edge, and the model leaves that out.", "Holes, at Γ: the conductivity mass is 1.3, and α uses ⟨√m⟩² = 3.2. Summed over the polar modes, α is 0.54, and with a mean phonon of 29 meV the length √(ħ/2mω) is 6.5 Å. The polaron is bound by 15.5 meV, and its mass is 1.4. By direction and band, the masses run from about 1.0 to 80 or more, so one mass stands for them only roughly. None of these numbers for the holes counts as a value, since in some directions their band turns back short of the energy at which its mass is fitted, which can make the conductivity mass several times too light, and since in r²SCAN+rVV10 another valley at a point near k = (0, 0, 0.5), or a flat stretch of the band, lies within 0.05 eV of their edge, and the model leaves that out.", "With so narrow a calculated gap, ε∞ and a light band's mass can be far off, and the polarons' values with them."]}, "run_times": {"this_property": ["r²SCAN+rVV10 finite-difference Γ-point phonons with their ground state (9 atoms, 180 k-points): 87 s on 16 vCPUs (AMD EPYC).", "r²SCAN DFPT permittivity and Born charges with their ground state (9 atoms, 180 k-points, further k-points of its own for the field's response): 31 s on 16 vCPUs (AMD EPYC).", "r²SCAN+rVV10 single point with band energies, 2 runs (9 atoms, 63 k-points): 10 s (bands at 197 k-points) and 12 s (bands at 105 k-points) on 16 vCPUs.", "r²SCAN+rVV10 single point with band energies, 6 runs (9 atoms, 63 k-points): from 5 s (bands at 15 k-points) to 23 s (bands at 58 k-points) on 4 vCPUs, summing to 90 s.", "Together these used 43 vCPU-minutes."]}}